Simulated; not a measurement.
{"material": "Fm-3m PbSe(110) on Pnma GeSe(001)", "family": "junctions of semiconductors and insulators", "design": {"substrate": "GeSe", "film": "PbSe", "fit": 1}, "method": "One abrupt interface between two stoichiometric slabs in vacuum, at 0 K, with the film strained to the substrate. Indices are on the axes of each space group's standard setting. Each crystal was relaxed beforehand in r²SCAN+rVV10 in VASP. The learned potential PET-MAD ranked its faces and endings, and with D3 chose the arrangement, and but for magnetic metals and some other magnets set the film's thinning and inner displacements and each slab's far face, which DFT holds as they are. r²SCAN+rVV10 in our DFT code (PAW, 480 eV, dipole correction) relaxed up to 6 Å on each side of the interface, and the same atoms of each slab alone, for up to three pairs of endings. The values are those of the pair with the highest work of separation less the cost of its two cuts, which is the potential's less what the bare slabs gain in DFT. Band edges are those of the unstrained bulk crystals in HSE06, plus any spin–orbit shift, lined up by the atoms' potentials in each slab's middle, and followed to the interface along any field there. The spin–orbit shifts of PbSe are HSE06's own, on that build. They're how far the whole zone's edges move, against the mean potential, when the coupling is turned on. The spin–orbit shifts of GeSe are from r²SCAN in VASP.", "check_against_measurements": {"summary": "The valence offsets were compared with published measurements on 103 pairs, whatever face was measured, and the conduction offsets on 40, many of them derived from measured gaps. They were 0.91 and 0.93 eV off (root mean square). Half of the valence offsets were within 0.38 eV, but 19 missed by over 1 eV, and the worst by 3.9 eV. Sorted afterwards, those with a face that is said to be made neutral by a partly filled plane, or with a warning of a field, did no better than predicting no change, and those with a gap of over 6 eV were about 1.2 eV off. The work and the dipole are unchecked. About a fifth of the library was added after this comparison: most of its magnets, ordered alloys and semimetals, every crystal of over 24 atoms, and those with Pr, Nd or a noble gas.", "properties": {"valence offset": {"bar": "missed, with a mean error in a change of 0.92 eV, against a bar of 0.35 and 1.76 for predicting no change", "least_change_taken_as_resolved": "0.95 eV"}, "conduction offset": {"bar": "missed, with a mean error in a change of 0.70 eV, against a bar of 0.35 and 1.42 for predicting no change", "least_change_taken_as_resolved": "0.95 eV"}}}, "known_limit": "Our DFT code often warns that a k-mesh, which is shifted off Γ, lacks the crystal's symmetry. For 107 bulk crystals with that warning, the HSE06 gaps were within 0.1 eV of VASP's. Its effect on the slabs is untested.", "warnings": ["Nothing tests how far the two crystals would react in time, or whether this interface could be grown. Other faces, endings or oxygen contents can give very different values."], "caution": "Some of these results are doubtful; see the notes after them.", "substrate": {"formula": "GeSe", "space_group": "Pnma", "lattice_lengths_A": [10.904, 3.785, 4.571], "face": "(001)", "cells_in_the_ending": 1, "outer_planes_before_relaxing": "Ge, Se₂ at 1.8 Å, Ge at 2.3 Å", "on_the_relaxed_bare_face": "each element's outermost atom lies at a depth of 0.0 Å for Ge and 1.2 Å for Se", "hse06_gap_eV": 1.33, "r2scan_rvv10_gap_without_spin_orbit_coupling_eV": 1.04, "spin_orbit_coupling_included": true, "bare_ionisation_energy_eV": 4.86, "bare_electron_affinity_eV": 3.53}, "film": {"formula": "PbSe", "space_group": "Fm-3m", "lattice_lengths_A": [6.145, 6.145, 6.145], "face": "(110)", "cells_in_the_ending": 1, "outer_planes_before_relaxing": "PbSe, PbSe at 2.2 Å", "on_the_relaxed_bare_face": "each element's outermost atom lies at a depth of 0.0 Å for Se and 0.0 Å for Pb", "note": "The lattice lengths are the unstrained crystal's, and the bare levels the strained film's.", "hse06_gap_eV": 0.15, "r2scan_rvv10_gap_without_spin_orbit_coupling_eV": 0.57, "spin_orbit_coupling_included": true, "bare_ionisation_energy_eV": 4.64, "bare_electron_affinity_eV": 4.48}, "fit": "3 cells of PbSe(110) on 2 of GeSe(001), with [1-1-2] along [010], in 82.6 Å² and 146 atoms; the film is strained by +2.5% and +0.6% in the plane and −1.4% along its normal", "values": {"valence_offset_eV": -0.11, "conduction_offset_eV": -1.28, "work_of_separation_J_per_m2": 0.34, "shortest_distance_across_A": 2.54, "interface_dipole_eV": -0.33, "alignment": "between types I and II, as the two valence edges are nearly level"}, "standard_errors": {}, "definitions": {"valence_offset_eV": "The film's valence edge less the substrate's.", "conduction_offset_eV": "The film's conduction edge less the substrate's.", "work_of_separation_J_per_m2": "The energy to part the interface into two relaxed slabs, with the film still strained.", "shortest_distance_across_A": "The shortest distance between an atom of the substrate and one of the film.", "interface_dipole_eV": "How far joining raises the film's levels against the substrate's, from where a common vacuum level puts them."}, "search": ["the learned potential PET-MAD, with D3's dispersion, relaxed 32 placings, and has a work of separation of 0.33 J/m² for this one", "GeSe ends, before relaxing and in one cell of its face, in Ge, Se₂ at 1.8 Å, Ge at 2.3 Å", "PbSe ends, before relaxing and in one cell of its face, in PbSe, PbSe at 2.2 Å"], "other_endings": [], "bonding": "shortest distance across 2.54 Å (Se–Ge, the film's atom first); contacts within 1.17 times their covalent radii and 0.7 Å of both atoms' shortest: Se–Ge 1.2 per nm² at 2.54 Å, Pb–Ge 1.2 per nm² at 3.03 Å", "structure": {"cell_A": [[7.571, 0.0, 0.0], [0.0, 10.904, 0.0], [0.0, 0.0, 60.48]], "symbols": "Ge Se Se Ge Ge Se Se Ge Ge Se Se Ge Ge Se Se Ge Ge Se Se Ge Ge Se Se Ge Ge Se Se Ge Ge Se Se Ge Ge Se Se Ge Ge Se Se Ge Ge Se Se Ge Ge Se Se Ge Ge Se Se Ge Ge Se Se Ge Ge Se Se Ge Ge Se Se Ge Ge Se Se Ge Ge Se Se Ge Ge Se Se Ge Ge Se Se Ge Pb Se Pb Se Pb Se Pb Se Pb Se Pb Se Pb Se Pb Se Pb Se Pb Se Pb Se Pb Se Pb Se Pb Se Pb Se Pb Se Pb Se Pb Se Pb Se Pb Se Pb Se Pb Se Pb Se Pb Se Pb Se Pb Se Pb Se Pb Se Pb Se Pb Se Pb Se Pb Se Pb Se", "substrate_atoms": 80, "positions_from_the_learned_potential_A": [[2.84, 0.51, 7.03], [0.95, 1.53, 8.39], [2.84, 9.2, 8.31], [0.94, 4.1, 8.86], [0.94, 9.58, 9.99], [2.84, 3.81, 10.53], [0.95, 7.09, 10.61], [2.84, 1.29, 11.18], [2.84, 6.82, 12.3], [0.95, 1.61, 12.86], [2.84, 9.29, 12.97], [0.95, 4.11, 13.45], [0.95, 9.56, 14.67], [2.84, 3.84, 15.15], [0.95, 7.06, 15.25], [2.84, 1.34, 15.73], [2.84, 6.8, 16.96], [0.95, 1.61, 17.44], [2.84, 9.29, 17.54], [0.95, 4.11, 18.02], [0.95, 9.56, 19.24], [2.84, 3.84, 19.72], [0.95, 7.06, 19.82], [2.84, 1.34, 20.3], [2.84, 6.8, 21.53], [0.95, 1.61, 22.01], [2.84, 9.29, 22.11], [0.95, 4.11, 22.59], [0.95, 9.56, 23.81], [2.84, 3.84, 24.29], [0.93, 7.08, 24.36], [2.86, 1.35, 24.9], [2.82, 6.79, 26.11], [0.98, 1.59, 26.62], [2.75, 9.31, 26.75], [0.97, 4.07, 27.2], [0.88, 9.53, 28.44], [2.88, 3.73, 28.9], [0.94, 6.93, 28.96], [2.95, 6.03, 30.11], [6.62, 0.51, 7.03], [4.73, 1.53, 8.39], [6.62, 9.2, 8.31], [4.73, 4.1, 8.86], [4.73, 9.58, 9.99], [6.62, 3.81, 10.53], [4.73, 7.09, 10.61], [6.62, 1.29, 11.18], [6.63, 6.82, 12.3], [4.73, 1.61, 12.86], [6.62, 9.29, 12.97], [4.73, 4.11, 13.45], [4.73, 9.56, 14.67], [6.62, 3.84, 15.15], [4.73, 7.06, 15.25], [6.62, 1.34, 15.73], [6.62, 6.8, 16.96], [4.73, 1.61, 17.44], [6.62, 9.29, 17.54], [4.73, 4.11, 18.02], [4.73, 9.56, 19.24], [6.62, 3.84, 19.72], [4.73, 7.06, 19.82], [6.62, 1.34, 20.3], [6.62, 6.8, 21.53], [4.73, 1.61, 22.01], [6.62, 9.29, 22.11], [4.73, 4.11, 22.59], [4.73, 9.56, 23.81], [6.62, 3.84, 24.29], [4.72, 7.08, 24.42], [6.64, 1.34, 24.91], [6.63, 6.74, 26.06], [4.74, 1.56, 26.62], [6.59, 9.26, 26.77], [4.8, 4.03, 27.21], [4.65, 9.48, 28.45], [6.7, 3.53, 28.89], [4.71, 6.97, 28.64], [6.71, 5.68, 30.19], [5.25, 7.11, 53.41], [0.46, 5.08, 53.45], [1.62, 6.97, 51.54], [6.69, 8.8, 51.52], [5.36, 7.03, 49.16], [0.47, 5.08, 49.15], [1.65, 6.96, 47.1], [6.7, 8.78, 47.1], [5.44, 6.96, 44.96], [0.39, 5.15, 44.96], [1.65, 6.96, 42.82], [6.7, 8.78, 42.82], [5.44, 6.96, 40.68], [0.39, 5.15, 40.68], [1.65, 6.96, 38.54], [6.7, 8.78, 38.54], [5.37, 7.01, 36.47], [0.45, 5.1, 36.47], [1.62, 7.05, 34.15], [6.73, 8.89, 34.15], [5.12, 7.17, 32.31], [0.58, 4.96, 32.29], [0.21, 10.75, 53.41], [2.98, 8.72, 53.45], [4.15, 10.61, 51.54], [1.64, 1.53, 51.52], [0.31, 10.67, 49.16], [2.99, 8.71, 49.15], [4.17, 10.6, 47.1], [1.65, 1.51, 47.1], [0.39, 10.6, 44.96], [2.91, 8.78, 44.96], [4.17, 10.6, 42.82], [1.65, 1.51, 42.82], [0.39, 10.6, 40.68], [2.91, 8.78, 40.68], [4.17, 10.6, 38.54], [1.65, 1.51, 38.54], [0.32, 10.64, 36.43], [2.98, 8.71, 36.46], [4.15, 10.66, 34.1], [1.62, 1.48, 34.11], [0.25, 10.72, 32.13], [2.86, 8.84, 32.15], [2.73, 3.48, 53.41], [5.5, 1.45, 53.45], [6.67, 3.34, 51.54], [4.17, 5.16, 51.52], [2.83, 3.4, 49.16], [5.52, 1.44, 49.15], [6.7, 3.33, 47.1], [4.17, 5.15, 47.1], [2.91, 3.33, 44.96], [5.44, 1.51, 44.96], [6.7, 3.33, 42.82], [4.17, 5.15, 42.82], [2.91, 3.33, 40.68], [5.44, 1.51, 40.68], [6.7, 3.33, 38.54], [4.17, 5.15, 38.54], [2.82, 3.41, 36.46], [5.5, 1.45, 36.48], [6.64, 3.25, 34.14], [4.17, 5.17, 34.2], [2.98, 3.36, 32.19], [5.47, 1.46, 32.15]], "relaxed_positions_A": [[2.84, 0.51, 7.03], [0.95, 1.53, 8.39], [2.84, 9.2, 8.31], [0.94, 4.1, 8.86], [0.94, 9.58, 9.99], [2.84, 3.81, 10.53], [0.95, 7.09, 10.61], [2.84, 1.29, 11.18], [2.84, 6.82, 12.3], [0.95, 1.61, 12.86], [2.84, 9.29, 12.97], [0.95, 4.11, 13.45], [0.95, 9.56, 14.67], [2.84, 3.84, 15.15], [0.95, 7.06, 15.25], [2.84, 1.34, 15.73], [2.84, 6.8, 16.96], [0.95, 1.61, 17.44], [2.84, 9.29, 17.54], [0.95, 4.11, 18.02], [0.95, 9.56, 19.24], [2.84, 3.84, 19.72], [0.95, 7.06, 19.82], [2.84, 1.34, 20.3], [2.84, 6.8, 21.53], [0.95, 1.61, 22.01], [2.84, 9.29, 22.11], [0.95, 4.11, 22.59], [0.95, 9.56, 23.81], [2.84, 3.84, 24.29], [0.94, 7.09, 24.39], [2.86, 1.35, 24.9], [2.82, 6.78, 26.16], [0.98, 1.6, 26.62], [2.72, 9.32, 26.74], [0.97, 4.08, 27.2], [0.87, 9.49, 28.46], [2.88, 3.72, 28.92], [0.91, 6.88, 28.99], [2.97, 6.03, 30.09], [6.62, 0.51, 7.03], [4.73, 1.53, 8.39], [6.62, 9.2, 8.31], [4.73, 4.1, 8.86], [4.73, 9.58, 9.99], [6.62, 3.81, 10.53], [4.73, 7.09, 10.61], [6.62, 1.29, 11.18], [6.63, 6.82, 12.3], [4.73, 1.61, 12.86], [6.62, 9.29, 12.97], [4.73, 4.11, 13.45], [4.73, 9.56, 14.67], [6.62, 3.84, 15.15], [4.73, 7.06, 15.25], [6.62, 1.34, 15.73], [6.62, 6.8, 16.96], [4.73, 1.61, 17.44], [6.62, 9.29, 17.54], [4.73, 4.11, 18.02], [4.73, 9.56, 19.24], [6.62, 3.84, 19.72], [4.73, 7.06, 19.82], [6.62, 1.34, 20.3], [6.62, 6.8, 21.53], [4.73, 1.61, 22.01], [6.62, 9.29, 22.11], [4.73, 4.11, 22.59], [4.73, 9.56, 23.81], [6.62, 3.84, 24.29], [4.7, 7.08, 24.45], [6.64, 1.35, 24.93], [6.63, 6.75, 26.08], [4.74, 1.59, 26.64], [6.59, 9.28, 26.75], [4.83, 4.06, 27.24], [4.64, 9.47, 28.44], [6.72, 3.49, 28.9], [4.71, 6.96, 28.58], [6.7, 5.58, 30.28], [5.28, 7.13, 53.37], [0.49, 5.09, 53.41], [1.65, 6.99, 51.49], [6.72, 8.81, 51.48], [5.39, 7.05, 49.12], [0.5, 5.09, 49.11], [1.68, 6.98, 47.06], [6.73, 8.79, 47.06], [5.46, 6.98, 44.92], [0.42, 5.16, 44.92], [1.68, 6.98, 42.78], [6.73, 8.79, 42.78], [5.46, 6.98, 40.64], [0.42, 5.16, 40.64], [1.68, 6.98, 38.49], [6.73, 8.79, 38.49], [5.4, 7.01, 36.43], [0.45, 5.13, 36.41], [1.62, 7.11, 34.13], [6.75, 8.88, 34.13], [5.07, 7.2, 32.25], [0.6, 4.96, 32.25], [0.23, 10.76, 53.37], [3.01, 8.73, 53.41], [4.18, 10.62, 51.49], [1.67, 1.54, 51.48], [0.34, 10.68, 49.12], [3.02, 8.72, 49.11], [4.2, 10.61, 47.06], [1.68, 1.52, 47.06], [0.42, 10.61, 44.92], [2.94, 8.79, 44.92], [4.2, 10.61, 42.78], [1.68, 1.52, 42.78], [0.42, 10.61, 40.64], [2.94, 8.79, 40.64], [4.2, 10.61, 38.49], [1.68, 1.52, 38.49], [0.34, 10.65, 36.4], [2.98, 8.73, 36.41], [4.14, 10.68, 34.09], [1.65, 1.5, 34.08], [0.27, 10.73, 32.14], [2.82, 8.9, 32.11], [2.76, 3.49, 53.37], [5.53, 1.46, 53.41], [6.7, 3.35, 51.49], [4.2, 5.18, 51.48], [2.86, 3.41, 49.12], [5.55, 1.45, 49.11], [6.73, 3.34, 47.06], [4.2, 5.16, 47.06], [2.94, 3.34, 44.92], [5.46, 1.52, 44.92], [6.73, 3.34, 42.78], [4.2, 5.16, 42.78], [2.94, 3.34, 40.64], [5.46, 1.52, 40.64], [6.73, 3.34, 38.49], [4.2, 5.16, 38.49], [2.83, 3.41, 36.43], [5.5, 1.48, 36.44], [6.64, 3.27, 34.14], [4.21, 5.19, 34.17], [3.04, 3.36, 32.15], [5.47, 1.48, 32.15]], "largest_force_eV_per_A": 0.032}, "notes_on_the_results": {"warnings": ["Spin–orbit coupling may close or invert PbSe's gap, so its edges may be out by a few tenths of an eV.", "The joined cell has rearranged, moving an atom of Ge in GeSe by 1.3 Å, and another search could end elsewhere.", "The calculated cell of GeSe differs in shape from its measured one by over 5%, so the fit and the strains may not be the real crystal's.", "The comparison with measurements had no search of the whole zone, and took every spin–orbit shift from r²SCAN, so it doesn't test how the edges of PbSe are found here."]}, "run_times": ["structure search with the learned potential PET-MAD and D3 (146 atoms): 257 s on 16 vCPUs (AMD EPYC).", "r²SCAN+rVV10 potentials and edges of a bulk crystal in our DFT code, 2 runs (2 to 8 atoms): 4 to 7 s each on 16 vCPUs (AMD EPYC).", "HSE06 band edges of a bulk crystal in our DFT code, 2 runs (2 to 8 atoms): 6 to 10 s each on 16 vCPUs (AMD EPYC).", "r²SCAN+rVV10 relaxation of a slab in our DFT code, 3 runs (66 to 146 atoms): 74 to 374 s each on 16 vCPUs (AMD EPYC, Intel Xeon).", "r²SCAN+rVV10 single point of a slab in our DFT code, 3 runs (66 to 146 atoms): 73 to 413 s each on 16 vCPUs (Intel Xeon).", "HSE06 band edges of GeSe, at listed points and over the zone, in our DFT code (8 atoms): 22 s on 16 vCPUs (Intel Xeon).", "HSE06 band edges of PbSe, at listed points and over the zone, in our DFT code (2 atoms): 9 s on 16 vCPUs (Intel Xeon).", "HSE06 band edges of PbSe over the zone, without and with spin–orbit coupling, each started from r²SCAN, in our DFT code (2 atoms): 41 s on 16 vCPUs (Intel Xeon)."]}